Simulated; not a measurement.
{"fragment": "SiHSiH", "formula": "Si2H2", "face": "Ir(100)", "about": "Part of a network of reactions for the thermal atomic layer deposition of Ir on itself. The slab was cut from the crystal at rev-vdW-DF2's lattice (a = 3.859 Å), and is 7.7 Å thick, with its lowest 60% of atoms held. In rev-vdW-DF2 its surface energy is 22% above that of the lowest face that was tried, (111). In rev-vdW-DF2's tests of this slab with Cl, CO and an adatom, a finer k-mesh than the energies' moved an energy of adsorption by up to 0.009 eV (0.5%), a wider cell (where the site was the same) by 0.02 eV (0.9%), and more held layers by 0.06 eV (3.3%), where the percentages are of those energies' mean size. This face is as it was cut. A real clean Ir(100) takes on a denser, nearly hexagonal top layer, which many adsorbates undo, and which wasn't calculated.", "method": "Plane-wave PAW DFT. rev-vdW-DF2 made the structures and vibrations, from starts that learned potentials proposed, and r²SCAN+rVV10, optB88-vdW and RPBE are single points on those structures. optB88-vdW is close kin to rev-vdW-DF2, so their agreement shows little, and RPBE has no dispersion, so it binds large fragments too weakly. A star marks what is adsorbed. Each fragment is alone in its cell on a clean face, where a film that grows is crowded and rough. Energies are electronic, with no zero-point energy unless they say so. The slab is Ir80, with its lowest 48 atoms held, in a cell of 1.19 nm² by 25 Å, with a dipole correction. Its k-mesh is 2×2 shifted for structures and 3×3 shifted for energies, which are extrapolated from a Gaussian smearing of 0.2 eV. Each energy had a search for lower electronic states. rev-vdW-DF2's also tested for a magnet, and the other methods have spin only where it found one. Free molecules and solids were relaxed in rev-vdW-DF2 too, in cells and meshes of their own, and each method has one cutoff for them and the slab. Atoms count as bonded within 1.22 times the sum of their covalent radii plus 0.1 Å, and hollows of different stacking aren't told apart. Wavenumbers are with the slab held still, so by the reduced mass the stretch of a bond to one of its atoms is too low, by up to about half where that atom is much the lighter.", "search": "The learned potential PET-MAD relaxed 40 starts, which were made by docking it at random sites. It then tried 16 changes to the lowest. Another learned potential relaxed 96 more starts. DFT relaxed 4 of the proposed structures.", "known_errors": ["Against 9 binding energies of H, O and small molecules on Ru, Rh and Ir, derived from measurements, the mean absolute error was 0.33 eV (29% of the mean size) in rev-vdW-DF2, 0.49 (43%) in r²SCAN+rVV10, 0.33 (29%) in optB88-vdW and 0.29 (25%) in RPBE. In rev-vdW-DF2, all of them were too strong. RPBE's error is mostly that of NH₃ and two alkanes, which it binds too weakly or not at all. In rev-vdW-DF2, 7 differences between them of over 0.2 eV (0.61 on average) were 25% off, and 100% had the right sign. So rev-vdW-DF2 missed our pass mark (0.2 eV and 25%, with differences under 50% off and 85% right in sign). Trends between faces are barely tested. No measured case had a halogen, a precursor or a large ligand, or was on Mo or a compound.", "A random 75 early fragments were searched again, about three times as hard and from another seed. In rev-vdW-DF2 that found a state over 0.1 eV lower (3% of a mean formation energy) in 6 of them, by at most 0.8 eV. The larger ones among them had had about 50 to 65 starts on PET-MAD, where later ones have 112."], "first_starts_that_became_something_else_on_PET-MAD": {"Si2* + 2 H*": 9, "2 H* + 2 Si*": 8, "SiHSi* + H*": 7, "SiH* + H* + Si*": 2}, "formation_energy_eV": {"reaction": "2 SiH4(g) → SiHSiH* + 3 H2(g)", "rev-vdW-DF2": -3.51, "r²SCAN+rVV10": -3.82, "optB88-vdW": -3.31, "RPBE": -2.74, "range": "1.08 eV, 32% of their mean size (0.51 eV without RPBE)", "signs": "agree"}, "in_rev-vdW-DF2": {"bonded": "Si to 2 Ir (×2)", "bonds_to_the_slab_Å": {"Si1–Ir(s)": [2.39, 2.39], "Si3–Ir(s)": [2.39, 2.39]}, "own_bonds_Å": {"Si1–H2": 1.5, "Si1–Si3": 2.33, "Si3–H4": 1.5}, "bader_charge_e": 1.36, "bader_charges_e": {"Si1": 1.29, "H2": -0.61, "Si3": 1.29, "H4": -0.61}, "work_function_eV": {"clean": 5.81, "with_it": 5.44}, "d_band_centre_of_the_bonded_atoms_when_clean_eV": -2.02, "largest_move_of_a_slab_atom_Å": 0.05, "wavenumbers_cm-1": "64 190 207 345 357 392 482 483 556 596 2101 2105", "structure_Å": "Si1 0.00 0.00 1.99; H2 -0.92 0.00 3.17; Si3 2.33 0.00 1.99; H4 3.25 0.00 3.17; Ir(s) -0.22 -1.37 0.04; Ir(s) -0.21 1.37 0.04; Ir(s) 2.55 -1.37 0.04; Ir(s) 2.55 1.37 0.04"}, "doubts": ["Some of these results are doubtful; see the notes after them."], "notes_on_the_results": {"doubts": ["In DFT 2 of its 4 starts didn't stay whole, and the lowest of those became 2 SiH*, so this minimum may be a high and short-lived one, whose energy is no guide to how strongly the face binds it."]}, "run_times": ["a search for a fragment's poses with the learned potential PET-MAD (84 atoms): 365 s on 16 vCPUs (Intel Xeon).", "relaxations with a learned potential, and not DFT (84 atoms): 13 s on one shared H100.", "rev-vdW-DF2 relaxation of a slab, 5 runs (80 to 84 atoms): 50 to 221 s each on 16 vCPUs (AMD EPYC, Intel Xeon).", "rev-vdW-DF2 single point on a slab, with a search for lower electronic states, 3 runs (80 to 84 atoms): 29 to 953 s each on 16 vCPUs (AMD EPYC, Intel Xeon).", "r²SCAN+rVV10 single point on a slab, with a search for lower electronic states, 2 runs (80 to 84 atoms): 193 to 229 s each on 16 vCPUs (AMD EPYC).", "optB88-vdW single point on a slab, with a search for lower electronic states, 2 runs (80 to 84 atoms): 49 to 117 s each on 16 vCPUs (AMD EPYC, Intel Xeon).", "RPBE single point on a slab, with a search for lower electronic states, 2 runs (80 to 84 atoms): 56 to 67 s each on 16 vCPUs (AMD EPYC).", "rev-vdW-DF2 force constants of an adsorbate by finite differences in the DFT code (84 atoms): 887 s on 16 vCPUs (AMD EPYC)."]}